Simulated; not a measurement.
{"formula": "BaHfSe3", "space_group": "P-1", "property": "band gap", "method": {"name": "HSE06, without phonons or spin–orbit coupling, but for the values that name the coupling", "program": "dft"}, "notes": ["The change that spin–orbit coupling makes to the gap is from HSE06 made self-consistent with it.", "In our tests on 16 gaps under 4 eV, HSE06 with the coupling was 0.2 eV narrower than measured on average, and it can be 1 eV narrower in an ionic crystal.", "The remaining notes are on the crystal's structure and ground state.", "The ground state's two gaps alone don't show whether spin–orbit coupling has inverted the bands."], "caution": "The crystal's structure or ground state is in some doubt; see the notes after the results.", "values": {"band_gap_eV": 0.62, "gap_type": "direct", "valence_top_at": "Γ", "conduction_bottom_at": "Γ", "least_direct_gap_eV": 0.62, "band_gap_with_spin_orbit_eV": 0.47, "least_direct_gap_with_spin_orbit_eV": 0.47}, "structure": {"cell": {"a": 6.475, "b": 7.171, "c": 7.162, "alpha": 60.03, "beta": 80.44, "gamma": 89.01}, "sites": [["Ba", "2i", 0.2334, 0.6599, 0.6715], ["Hf", "1a", 0, 0, 0], ["Hf", "1d", 0.5, 0, 0], ["Se", "2i", 0.2118, 0.148, 0.1935], ["Se", "2i", 0.2265, 0.6579, 0.1565], ["Se", "2i", 0.3099, 0.188, 0.6546]], "relaxed_in": "r²SCAN+rVV10", "starting_structure": "a calculated one from the Alexandria database"}, "ground_state": {"method": "r²SCAN+rVV10", "program": "dft", "energy_above_hull_meV_per_atom": 43, "band_gap_eV": 0.28, "band_gap_with_spin_orbit_eV": 0.13, "magnetic_order": "none"}, "notes_on_the_results": {"notes": ["The remaining notes are on the crystal's structure and ground state.", "The crystal lies 43 meV per atom above another structure of this formula, one from our own calculations in space group Pnma."], "on_the_method": {"known_error": "In our tests on 27 semiconductors to which it gave under 1 eV, HSE06 missed the measured gap by 0.2 eV on average."}}, "run_times": {"this_property": ["HSE06 single point with band energies, 6 runs (10 atoms): from 16 s (18 k-points, bands at 4 k-points) to 50 s (36 k-points, bands at 4 k-points) on 16 vCPUs (AMD EPYC), summing to 3.5 min.", "HSE06+SOC single point (10 atoms, 36 k-points): 3.5 min on 16 vCPUs (AMD EPYC).", "HSE06+SOC single point with band energies (10 atoms, 36 k-points, bands at 7 k-points): 3.4 min on 32 vCPUs (AMD EPYC).", "Together these used 3.6 vCPU-hours."]}}